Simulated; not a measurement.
{"formula": "BaRh2Zn", "space_group": "Pmmn", "property": "orbital make-up of the electronic states", "method": {"name": "r²SCAN, with Löwdin's projections of the states", "program": "our DFT code", "known_error": "In our tests on 61 crystals, our DFT code and VASP agreed within 0.05 eV on a centre and 1 point on a share nine times in ten, but another choice of orbitals often changes a share by 10 to 60% of itself, and typically moves a centre by 0.1 eV, or by 0.3 for an early metal's d and 0.7 for a metal's p."}, "notes": ["Our DFT code projects the states on free atoms' orbitals, made orthogonal by Löwdin's method, and our own script averages over energy, so counts and shares are approximate.", "A shell's centre is the mean energy of the middle 80% of its filled states, over all its element's atoms, and its marks are the means around their 10% and 90% points. Its count includes its share of the bonds, so a formally empty shell has one too.", "In our tests against measurement (in arXiv:1505.05245 and arXiv:2007.11150), r²SCAN put the d states of Zn and Cd 1.6 to 3.2 eV too high.", "Energies are from the Fermi level, and states are counted down to −12 eV, or −17 for Ba 5p and Zn 3d. A shell may have gaps between its marks, so its centre is a mean and needn't be a level. Weight in a distant band can pull a mark far out, and the centre too.", "Densities of states are of both spins, and are converged to about 5%, except beside narrow peaks and in dips. Those at the Fermi level are averaged over about 0.1 eV, so beside a steep edge they take in its tail.", "The rest of the states lies in shells that aren't named, such as most elements' outer s, or in no orbital, as between the atoms. Most metals' empty p shells aren't projected on, so their neighbours' counts and shares take in part of that weight.", "The empty d shell of Ba is projected on for the shares, and not for the counts.", "The d shell of Ba is wide enough to take in part of the neighbours' states, so its weight at the Fermi level can be too high.", "These states are calculated without spin–orbit coupling, which would split Ba 5p."], "caution": "The crystal's structure or ground state is in some doubt; see the notes after the results.", "structure": {"origin_choice": 2, "cell": {"a": 4.433, "b": 7.384, "c": 5.8}, "sites": [["Ba", "2a", 0.25, 0.25, 0.0953], ["Rh", "4e", 0.25, 0.0734, 0.5654], ["Zn", "2b", 0.25, 0.75, 0.4157]], "relaxed_in": "r²SCAN", "starting_structure": "a calculated one from the Alexandria database"}, "values": {"filled_shells": {"Ba 5p": {"electrons_per_atom": 6.0, "centre_eV": -13.61, "lower_mark_eV": -13.8, "upper_mark_eV": -13.5}, "Rh 4d": {"electrons_per_atom": 8.6, "centre_eV": -2.15, "lower_mark_eV": -4.0, "upper_mark_eV": -0.5}, "Zn 3d": {"electrons_per_atom": 10.0, "centre_eV": -7.06, "lower_mark_eV": -7.2, "upper_mark_eV": -6.7}}, "states_at_the_fermi_level_per_eV_per_atom": 0.83, "mean_states_per_eV_per_atom_in_ranges_from_the_fermi_level": {"−1.5 to 0 eV": 1.15, "−0.3 to 0 eV": 0.99, "0 to 0.3 eV": 0.5, "0 to 1.5 eV": 0.56}, "shares_at_the_fermi_level_percent": {"Rh 4d": 82, "Ba 5d": 5, "Zn 3d": 1, "the rest": 13}, "states_at_the_fermi_level_per_eV_per_atom_of_its_element": {"Ba 5d": 0.17, "Rh 4d": 1.36, "Zn 3d": 0.019}}, "ground_state": {"method": "r²SCAN", "program": "our DFT code", "energy_above_hull_meV_per_atom": 50, "magnetic_order": "ferromagnetic", "kind_of_order_is_decided_in_this_method": false}, "notes_on_the_results": {"notes": ["Within 1.5 eV of the Fermi level the density of states, per eV and atom and averaged over about 0.1 eV, is highest (1.69) at −1.20 eV. Within 1.5 eV of the Fermi level it is lowest (0.36) at +0.30 eV.", "The remaining notes are on the crystal's structure and ground state.", "The crystal lies 50 meV per atom above another structure of this formula, one from Alexandria in space group R-3m.", "The magnetic order is undecided, since the lowest states are too close to rank with confidence. DFT often gives a metal weak moments that the real one lacks, so this one's may not be real."]}, "run_times": {"this_property": ["Our DFT code, r²SCAN single point with density of states, 2 runs (8 atoms, 240 k-points, 1,620-point k-mesh for the density of states, spin-polarised): 93 s to 1.8 min each on 16 vCPUs (Intel Xeon).", "Of these, the runs added for the analysis of the shells (methods run: r²SCAN) used 25 vCPU-minutes.", "Of these, the runs added for the analysis of the Fermi level (methods run: r²SCAN) used 29 vCPU-minutes.", "A calculation may also rest on runs that weren't added for it."]}}